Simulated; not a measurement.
{"formula": "C10H12ClNO2", "space_group": "P-1", "property": "band gap under pressure", "method": {"name": "r²SCAN+rVV10, from cells of slightly less and more volume with the shape and atoms relaxed, at 0 K", "program": "dft", "known_error": "In our tests of r²SCAN on nine mostly stiff crystals without moments, the gap's dE/d ln V was on average 1.0 eV from the measured one and its dE/dP 7 meV per GPa, though a soft crystal's error per GPa can be many times that."}, "notes": ["Its molecules, chains or layers are only weakly bound to one another, so the modulus, and any slope per GPa, is rough.", "The remaining notes are on the crystal's structure and ground state.", "In a crystal of molecules, the gap in r²SCAN+rVV10 was typically 35 to 45% narrower than by G₀W₀ in our tests."], "caution": "Some of these results are doubtful; see the notes after them.", "values": {"gap_slope_with_pressure_meV_per_GPa": -78.7, "gap_slope_with_log_volume_eV": 0.87, "least_direct_gap_slope_with_log_volume_eV": 0.6, "hydrostatic_bulk_modulus_GPa": 11.1}, "structure": {"cell": {"a": 5.216, "b": 7.132, "c": 13.831, "alpha": 78.28, "beta": 89.35, "gamma": 74.32}, "sites": [["C", "2i", 0.0183, 0.4764, 0.1803], ["C", "2i", 0.0188, 0.6309, 0.6432], ["C", "2i", 0.016, 0.9599, 0.8751], ["C", "2i", 0.0425, 0.7637, 0.4654], ["C", "2i", 0.1298, 0.3662, 0.2714], ["C", "2i", 0.1432, 0.0971, 0.6172], ["C", "2i", 0.1885, 0.954, 0.7876], ["C", "2i", 0.2459, 0.4092, 0.827], ["C", "2i", 0.2831, 0.5108, 0.6522], ["C", "2i", 0.3959, 0.4004, 0.7438], ["H", "2i", 0.0396, 0.8925, 0.1075], ["H", "2i", 0.1243, 0.6216, 0.4425], ["H", "2i", 0.1344, 0.4719, 0.1149], ["H", "2i", 0.1649, 0.0809, 0.1389], ["H", "2i", 0.1237, 0.8535, 0.9394], ["H", "2i", 0.2123, 0.8252, 0.4727], ["H", "2i", 0.282, 0.1614, 0.4459], ["H", "2i", 0.2532, 0.8058, 0.771], ["H", "2i", 0.3338, 0.274, 0.2782], ["H", "2i", 0.3632, 1.0067, 0.7967], ["H", "2i", 0.4035, 0.5048, 0.5879], ["H", "2i", 0.3992, 0.6901, 0.2501], ["O", "2i", 0.0272, 0.0875, 0.7029], ["O", "2i", 0.3698, 0.0039, 0.6059], ["N", "2i", 0.1007, 0.2595, 0.4459], ["Cl", "2i", 0.389, 0.2756, 0.9426]], "relaxed_in": "r²SCAN+rVV10", "starting_structure": "a measured one from the Crystallography Open Database"}, "ground_state": {"method": "r²SCAN+rVV10", "program": "dft", "energy_above_hull_meV_per_atom": 218, "band_gap_eV": 3.32, "magnetic_order": "none"}, "notes_on_the_results": {"notes": ["With 2% less and more volume (steps of 0.02 in ln V), and the shape and atoms relaxed, the pressure changes by +0.24 and −0.20 GPa, which is a bulk modulus of 11.1 GPa. Each 1% of volume changes a by 0.53%, b by 0.36% and c by 0.22%, and the angles too.", "The r²SCAN+rVV10 gap changes by −17 meV when squeezed and by +18 meV when stretched, so dE/d ln V is 0.87 eV and dE/dP is −78.7 meV per GPa.", "The least direct gap changes by −12 meV when squeezed and by +12 meV when stretched, so its dE/d ln V is 0.60 eV and its dE/dP is −53.9 meV per GPa.", "A slope of under 1 eV in the volume is within the method's error, so even its sign is unsure.", "The remaining notes are on the crystal's structure and ground state.", "Its volume ends 9% smaller than in the measured structure from which it began. The calculation leaves out thermal and zero-point expansion."]}, "run_times": {"this_property": ["r²SCAN+rVV10 relaxation in a fixed cell, 9 runs (52 atoms, 100 k-points): from 27 s (1 step) to 3.0 min (10 steps) on 16 vCPUs, summing to 11 min.", "r²SCAN+rVV10 single point with band energies, 3 runs (52 atoms, 24 k-points): from 13 s (bands at 46 k-points) to 33 s (bands at 56 k-points) on 16 vCPUs, summing to 59 s.", "Together these used 3.2 vCPU-hours."]}}